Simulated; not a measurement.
{"formula": "Na2Pt(BO3)2", "space_group": "R-3", "property": "relaxed structure and formation energy", "method": {"name": "r²SCAN", "program": "dft", "known_error": "On oxides and halides in our tests, it missed measured formation enthalpies by 0.07 eV per atom and volumes by 1% on average. Its competing phases and elements may have used any of our builds. Put on one zero, their energies agreed within 0.13 meV per atom in nine of ten, but about one magnetic run in fifty ended in another state."}, "notes": ["A learned potential took the relaxation's first steps, and DFT finished it. No distortion of lower symmetry was looked for, except any that an order of spins or orbitals brings, so the crystal may be unstable against one.", "The values with spin–orbit coupling rest on a further run, with no atom moved. All the others leave it out.", "The hull is built from a list of measured and predicted phases of these elements, in the same method. Most of those were relaxed by a learned potential and then loosely by DFT, which in a few left the potential's cell as it was.", "In our tests the cohesive energies of 22 transition metals missed by 0.4 eV per atom on average, and a compound carries its elements' errors in proportion.", "The formation energy is relative to bcc Na, fcc Pt, α-rhombohedral B and O₂ molecules.", "Our list of phases has no other structure of this formula, so none was compared.", "In our tests on compounds of Rh, Ir, Pd, Pt or Au with oxygen or a halogen, the gap in r²SCAN was typically 30 to 50% narrower than HSE06's, which may itself be too wide."], "structure": {"cell": {"a": 4.885, "c": 16.324}, "sites": [["Na", "6c", 0, 0, 0.1879], ["Pt", "3a", 0, 0, 0], ["B", "6c", 0, 0, 0.4009], ["O", "18f", 0.0313, 0.4104, 0.2603]], "relaxed_in": "r²SCAN", "before_relaxation": {"source": "a calculated one, made by putting other elements into a structure from the Materials Project or the Crystallography Open Database and relaxing it with the learned potential PET-OMat", "space_group": "R-3", "cell": {"a": 4.933, "c": 16.639}, "sites": [["Na", "6c", 0, 0, 0.1888], ["Pt", "3a", 0, 0, 0], ["B", "6c", 0, 0, 0.4003], ["O", "18f", 0.0317, 0.4112, 0.2607]]}}, "values": {"formation_energy_eV_per_atom": -1.935, "energy_above_hull_meV_per_atom": 11, "cohesive_energy_eV_per_atom": 5.32, "band_gap_eV": 2.62, "gap_is_direct": true, "least_direct_gap_eV": 2.62, "density_g_per_cm3": 5.3, "volume_Å3_per_atom": 10.22, "magnetic_order": "none", "formation_energy_with_spin_orbit_eV_per_atom": -1.944, "band_gap_with_spin_orbit_eV": 2.57, "least_direct_gap_with_spin_orbit_eV": 2.57, "dimensions_of_bonding": 3, "is_polar": false, "nearest_neighbours_Å": {"B–O": 1.38, "Pt–O": 2.02, "Na–O": 2.27}, "neighbours": {"Na": "6 O (3 at 2.27 and 3 at 2.48 Å) [NaO₆ octahedron, angles 69 to 105°; 3 more O at 3.19 Å]", "Pt": "6 O at 2.02 Å [PtO₆ octahedron]", "B": "3 O at 1.38 Å", "O": "1 B at 1.38 Å, 1 Pt at 2.02 Å (B–O–Pt 125°) and 2 Na at 2.27 and 2.48 Å"}, "shortest_distances_of_other_pairs_Å": {"Na–Na": 2.9, "Na–Pt": 3.07}, "lowest_mixture_of_other_formulas": [{"formula": "Na2B4O7", "space_group": "P-1", "share_of_atoms": 0.591, "formation_energy_eV_per_atom": -2.533, "structure_is_from": "the Materials Project"}, {"formula": "Na2PtO3", "space_group": "Fddd", "share_of_atoms": 0.273, "formation_energy_eV_per_atom": -1.335, "structure_is_from": "the Materials Project"}, {"formula": "PtO2", "space_group": "Pnnm", "share_of_atoms": 0.136, "formation_energy_eV_per_atom": -0.625, "structure_is_from": "the Materials Project"}], "energy_above_that_mixture_meV_per_atom": 11}, "notes_on_the_results": {"notes": ["Through its 6 O, Na shares a face with 1 Pt, edges with 3 Na, and corners with 3 Pt and 6 B. Through its 6 O, Pt shares faces with 2 Na, and corners with 6 Na and 6 B. Through its 3 O, B shares corners with 6 Na and 3 Pt.", "No moments survive from a start with parallel spins.", "The band gap is direct, at the zone-boundary point k = (0, 0.5, 1). Here k is in the reciprocal axes of the conventional cell."]}, "run_times": {"relaxation_and_ground_state": ["r²SCAN single point, 3 runs (11 atoms): from 7 s (4×4×4 k-mesh) to 15 s (432 k-points) on 4 vCPUs (Intel Xeon), summing to 32 s.", "r²SCAN relaxation (11 atoms, 98 k-points, 6 steps): 11 s on 4 vCPUs (Intel Xeon).", "r²SCAN single point with band energies, 3 runs (11 atoms, 98 k-points): from 8 s (bands at 31 k-points) to 21 s (bands at 138 k-points) on 4 vCPUs (Intel Xeon), summing to 44 s.", "r²SCAN+SOC single point with band energies (11 atoms, 4×4×4 k-mesh, bands at 11 k-points): 17 s on 4 vCPUs (Intel Xeon).", "Together these used 6.9 vCPU-minutes."]}}